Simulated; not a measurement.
{"formula": "Na3Mn2PaTe6", "space_group": "C2/m", "property": "magnetic ground state among collinear orders", "method": {"name": "r²SCAN+rVV10", "program": "dft", "known_error": "On insulators without a U in our tests, it told rightly whether a magnet has a net moment or is an antiferromagnet in 124 of 135, missed measured ordered moments by 0.4 μB on average, and gave an order to 9 of 22 that really have none. Its competing phases and elements may have used any of our builds. Put on one zero, their energies agreed within 0.13 meV per atom in nine of ten, but about one magnetic run in fifty ended in another state."}, "notes": ["The moments are spins alone, and a site's is that within a sphere whose radius is about 0.4 of its atom's shortest bond.", "The values with spin–orbit coupling rest on a further run, with no atom moved and the spins started along c. All the others leave it out.", "Few compounds of Pa have been made, so a missing competing phase is likelier than usual.", "Without a U, the gap in r²SCAN+rVV10 of a compound with moments on an open d shell can be several times too narrow.", "With spin–orbit coupling a gap in r²SCAN+rVV10 is usually too narrow, so it needn't be nearer the real one than the gap without."], "caution": "Some of these results are doubtful; see the notes after them.", "values": {"magnetic_order": "antiferromagnetic", "kind_of_order_is_decided_in_this_method": true, "net_moment_μB_per_formula_unit": 0.0, "site_moments_μB": {"Mn": [4.45, -4.45]}, "with_spin_orbit": {"sizes_of_spin_moments_μB": {"Mn": 4.45}}, "without_it_on_the_same_k_points": {"sizes_of_spin_moments_μB": {"Mn": 4.45}}, "list_of_orders": [{"order": "the ground state's order (spins opposed in all of the Mn–Mn pairs at 4.23 Å, all at 4.26 Å and all at 7.81 Å)", "energy_meV_per_magnetic_atom": -19.3}, {"order": "spins opposed in all of the Mn–Mn pairs at 4.23 Å, all at 4.26 Å and none at 7.81 Å", "energy_meV_per_magnetic_atom": -19.3}, {"order": "spins opposed in half of the Mn–Mn pairs at 4.23 Å, none at 4.26 Å and half at 7.81 Å", "energy_meV_per_magnetic_atom": -15.6}, {"order": "spins opposed in none of the Mn–Mn pairs at 4.23 Å, all at 4.26 Å and all at 7.81 Å", "energy_meV_per_magnetic_atom": -15.6}, {"order": "parallel spins", "energy_meV_per_magnetic_atom": 0}]}, "structure": {"cell": {"a": 7.346, "b": 12.708, "c": 7.816, "beta": 108.27}, "sites": [["Na", "2a", 0, 0, 0], ["Na", "4g", 0, 0.337, 0], ["Mn", "4h", 0, 0.1674, 0.5], ["Pa", "2d", 0, 0.5, 0.5], ["Te", "4i", 0.2329, 0, 0.7231], ["Te", "8j", 0.2452, 0.3295, 0.7253]], "relaxed_in": "r²SCAN+rVV10", "starting_structure": "a calculated one from the Alexandria database"}, "ground_state": {"method": "r²SCAN+rVV10", "program": "dft", "energy_above_hull_meV_per_atom": 8}, "notes_on_the_results": {"notes": ["By their coarse meshes of k-points, the list's energies can be several meV off.", "Spins are opposed in all of the Mn–Mn pairs at 4.23 Å and in all at 4.26 Å. The spins form alternating (010) layers, 2.1 to 4.3 Å apart.", "This is the lowest state found from ten collinear starts. The list's distances and energies, per Mn, are from rougher runs with fewer k-points, on the structure relaxed from parallel spins. With the full k-points, and relaxed only where that promised a gain, this state lies 19.5 meV per Mn below parallel spins. Relaxing this order promised next to no gain, so its structure is the one to which the parallel start relaxed. The list leaves out further states, from −15.5 up."]}}